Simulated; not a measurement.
{"formula": "Zr3IrGa5", "space_group": "P-62m", "property": "Mössbauer parameters", "of": {"nucleus": "193Ir"}, "method": {"name": "r²SCAN", "program": "dft", "known_error": "These runs use's own PAW data, which differ from the ground state's."}, "notes": ["Spin–orbit coupling is left out, which can move the gradients at and beside Ir. In our tests it moved some heavy elements' by next to nothing, and Bi's in Bi₂Se₃ by over half."], "values": {"sites": {"Ir": {"isomer_shift_mm_per_s": 0.68, "quadrupole_splitting_mm_per_s": 0.33, "Vzz_1e21_V_per_m2": 2.14, "asymmetry": 0, "Vzz_axis": "along c"}}}, "structure": {"cell": {"a": 6.672, "c": 4.045}, "sites": [["Zr", "3f", 0.41, 0, 0], ["Ir", "1a", 0, 0, 0], ["Ga", "2d", "1/3", "2/3", 0.5], ["Ga", "3g", 0.7536, 0, 0.5]], "relaxed_in": "r²SCAN", "starting_structure": "a guess, made by putting other elements into another crystal's structure, and relaxing or resizing it with learned potentials"}, "ground_state": {"method": "r²SCAN", "program": "dft", "energy_above_hull_meV_per_atom": 0, "magnetic_order": "none"}, "notes_on_the_results": {"notes": ["The parameters are for atoms at rest. Velocities are for the γ ray of 73 keV. The splitting has the sign of eQVzz, for the ground level's tabulated quadrupole moment Q of +751 mb (Stone, IAEA, INDC(NDS)-0833, 2021).", "At Ir, a coarser mesh of k-points changes the quadrupole splitting by 0.05 mm/s.", "By Löwdin's projections in the DFT code, Ir's d orbitals hold 8.02 electrons, and dxy + dx²−y² − (dxz + dyz)/2 − dz² is +0.03, with z along the axis of Vzz. These counts move charge from anions to cations, so they compare only between sites with like neighbours, and to about 0.03 electron. A positive imbalance makes Vzz more positive, but uneven p orbitals, which aren't counted, often outweigh it.", "The isomer shift is against Ir metal, from the density at the nucleus by a straight line that is fitted to the measured shifts of 7 sites. So few sites make the known error itself unsure, and five of them are complex ions, which we calculated in salts of our own choice."]}, "run_times": {"this_property": ["r²SCAN single point with electric field gradients (9 atoms, 2,880 k-points): 2.5 min on 4 vCPUs (Intel Xeon).", "r²SCAN single point with electric field gradients on a coarser k-mesh as a check (9 atoms, 1,600 k-points): 47 s on 4 vCPUs (Intel Xeon).", "r²SCAN single point (9 atoms, 768 k-points): 32 s on 4 vCPUs (AMD EPYC).", "Together these used 15 vCPU-minutes."]}}